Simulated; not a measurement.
{"formula": "SrSc2S4", "space_group": "Pnma", "property": "vacancy", "of": {"defect": "Sc vacancy", "site": ["Sc", "4c", 0.0598, 0.25, 0.3903], "charge": 0}, "method": {"name": "r²SCAN supercell, relaxed in a fixed cell", "program": "dft", "known_error": "In 25 pure metals the vacancy's energy was 0.3 eV from the measured one on average and up to 1.1 eV off, and five vacancies other than O's in compounds with a gap were 0.2 to 1.1 eV too low; no alloy or metallic compound was checked, and of magnetic compounds only two oxides, whose O vacancies were 0.3 and 0.9 eV too high."}, "notes": ["It is in a supercell of 84 atoms that repeats every 11.4 Å.", "In the compound the chemical potential of Sc is at most its element's, and wherever it is lower, the vacancy costs less by as much.", "This functional tends to spread holes that may really be localised, with a distortion and a deep level, and no starting structure was made to localise a single one.", "Only the neutral defect was calculated, though in a crystal with a gap a charged one may cost less.", "An element's sites are numbered in the order in which the structure lists them.", "The remaining notes are on the crystal's structure and ground state.", "The gap in r²SCAN is typically 20 to 30% too narrow, by our tests."], "caution": "Some of these results are doubtful; see the notes after them.", "values": {"formation_energy_with_its_atom_put_in_its_element_eV": 8.55, "the_same_with_no_atom_moved_eV": 9.82, "element_as": "hcp Sc (space group P6_3/mmc, ferromagnetic in r²SCAN, unlike the real metal; the moments lower that metal by about 40 meV per Sc atom)", "change_of_net_moment_muB": null}, "structure": {"cell": {"a": 11.692, "b": 3.793, "c": 13.707}, "sites": [["Sr", "4c", 0.2392, 0.25, 0.1661], ["Sc", "4c", 0.0598, 0.25, 0.3903], ["Sc", "4c", 0.0811, 0.25, 0.9014], ["S", "4c", 0.0863, 0.25, 0.5747], ["S", "4c", 0.2964, 0.25, 0.8398], ["S", "4c", 0.3777, 0.25, 0.5269], ["S", "4c", 0.4721, 0.25, 0.2844]], "relaxed_in": "r²SCAN", "starting_structure": "a measured one from the Crystallography Open Database"}, "ground_state": {"method": "r²SCAN", "program": "dft", "energy_above_hull_meV_per_atom": 0, "magnetic_order": "none"}, "notes_on_the_results": {"notes": ["Of the sites that DFT relaxed, the cheapest is Sc1.", "Relaxing moves the nearest atoms: 6 S by between 0.59 Å inwards and 0.24 Å outwards. The only distance that shortens by 0.4 Å or more, to under 3.6 Å, is S–S, from 3.45 to 2.09 Å.", "It has no moment in this cell, where both spins share an odd number of electrons equally, though a lone vacancy would have at least one unpaired. The crystal's gap in r²SCAN is 1.72 eV, and the vacancy leaves 1.0 holes in the valence band or near it. Electrons or holes crowd the band of so small a cell, and an estimate of that, 0.08 eV, has been taken off the energy.", "A learned potential (PET-OMat) gave DFT its first guesses. It also pushed the atoms around this vacancy to look for other minima, and the lowest that it reached in that way led DFT to the form that counts. Such a search can miss a still lower one. 16 further starting structures for DFT had a new bond between two of the vacancy's anions, or one anion moved into the empty site. Those gave no clearly lower form. Also relaxed: Sc2 from a starting structure with bonded anions, 0.26 eV higher (its largest move is S's 1.62 Å, its shortest new contact is S–S at 2.06 Å and its highest filled level lies about 0.3 eV above the valence band); Sc2 from a pushed guess, 0.43 eV higher (its largest move is S's 1.05 Å and its shortest new contact is S–S at 2.10 Å); Sc1 from a starting structure with bonded anions, 0.50 eV higher (its largest move is S's 0.76 Å and its shortest new contact is S–S at 2.10 Å); Sc1 from a starting structure with bonded anions, 0.50 eV higher; Sc1 from its first guess, 0.52 eV higher; Sc2 from a starting structure with bonded anions, 0.57 eV higher; Sc2 from a starting structure with an anion in the empty site, 0.62 eV higher; Sc1 from a starting structure with bonded anions, 0.82 eV higher; Sc1 from a starting structure with an anion in the empty site, 0.86 eV higher; Sc2 from a starting structure with bonded anions, 0.87 eV higher; Sc2 from its first guess, 0.97 eV higher; Sc2 from a starting structure with an anion in the empty site, 1.04 eV higher."]}, "run_times": {"this_property": ["The learned potential PET-OMat, relaxations of a supercell with a vacancy (83 atoms, 2 defect positions): 54 s on 16 vCPUs (AMD EPYC).", "r²SCAN relaxation in a fixed cell, 36 runs (4 k-points): from 38 s (83 atoms, 10 steps) to 5.3 min (83 atoms, spin-polarised, 10 steps) on 16 vCPUs, summing to 69 min.", "r²SCAN single point, 45 runs (83 atoms): from 23 s (8 k-points) to 2.0 min (4 k-points, spin-polarised) on 16 vCPUs, summing to 52 min.", "r²SCAN single point, 2 runs (28 atoms): 8 s (12 k-points) and 12 s (24 k-points) on 4 vCPUs (AMD EPYC).", "Together these used 32 vCPU-hours.", "Its runs, timed or not, include those on the perfect crystal, but not any shared ones behind its element's energy."]}}